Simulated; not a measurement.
{"material": "amorphous AlSmO₃ on GaN", "family": "amorphous insulators on GaN and silicon carbide", "design": {"channel": "GaN", "host": "Al", "guest": "Sm", "share": 0.5, "nitrogen": 0}, "what": "one cell of amorphous AlSmO₃", "formula": "Al21Sm21O63", "method": "Quenched from the melt with the learned potential PET-MAD, which also gave the vibrations, and relaxed with its cell in r²SCAN (our DFT code). The gap with vibrations is from one snapshot, so its difference from the gap at rest is noisy. A gap is at Γ. It passes over one filled level for every 20 anions, and up to as many empty ones that are spread over fewer than ten atoms. The optical permittivity is from r²SCAN in VASP.", "check_against_measurements": {"summary": "Barriers for holes were compared with 18 photoemission values from three groups, mostly of simple oxides on GaN. A change of insulator within one group's values was 0.63 eV off, against 1.03 eV for predicting no change, but among the metal oxides alone it was hardly better than predicting no change. Barriers for electrons failed the same check (1.6 eV off, no better than no change), and oxynitrides, the interface's own dipole and the other properties are unchecked.", "properties": {"barrier for holes": {"bar": "missed, with an error in a change of 0.63 eV, where 0.5 was allowed and predicting no change gives 1.03", "least_change_taken_as_resolved": "0.65 eV"}}, "failed": {"barrier for electrons": "an error in a change of 1.63 eV, against a bar of 0.50 and 1.60 for predicting no change"}}, "known_limit": "Against 12 measured cases on GaN and SiC, ten of this method's conduction edges were within about 0.8 eV, as often high as low. MgO's was about 3 eV too low, and that of an oxide of Al and Ti 1.5 eV too high. So a change in the barrier for electrons between insulators was no better than predicting none. Where our DFT code holds a lanthanide's 4f shell in the core, it uses pslibrary's PAW files with an added f projector. That projector was set by agreement with VASP, so a repeat in VASP isn't wholly independent.", "caveats": ["The learned potential treated Sm as Y. DFT has Sm with its 4f shell in the core, so the edges leave out any 4f levels.", "By our own rule, a cell is partly crystallised if its cations' strongest Bragg peak is over half a perfect crystal's. Glassy ones have 0.15 to 0.4 of it, and some lie between.", "The hybrid's gaps of these glasses can miss those of real films by about 2 eV either way. Silica's is 9.9 eV against a measured 8.9 (Afanas'ev and Stesmans, 2000), and MgO's barriers on GaN are 2.3 eV for holes and 0.1 for electrons, against a measured 1.2 and 2.8 (Supardan and colleagues, 2019)."], "quench_ps": 14.1, "partly_crystallised": false, "density_g_cm3": 5.502, "optical_permittivity_zz": 3.366, "gap_ev": {"r2scan": 4.415, "hse06": 5.423, "dielectric_dependent_pbe0": 6.601, "dielectric_dependent_pbe0_with_vibrations": 6.3}, "cations": {"Al": {"anions_around": 4.286, "median_bond_angstrom": 1.781}, "Sm": {"anions_around": 6.81, "median_bond_angstrom": 2.402}}, "largest_force_left_ev_angstrom": 0.012, "structure_from_learned_potential": {"lattice_angstrom": [[11.099, 0.0, 0.0], [0.0, 11.099, 0.0], [0.0, 0.0, 11.099]], "sites_fractional": [["O", 0.8246, 0.9229, 0.6468], ["O", 0.6549, 0.6507, 0.6215], ["O", 0.1221, 0.279, 0.573], ["O", 0.1742, 0.3844, 0.0168], ["O", 0.6964, 0.0199, 0.2341], ["O", 0.5073, 0.5924, 0.9272], ["Sm", 0.6397, 0.6029, 0.0622], ["Sm", 0.4215, 0.1323, 0.4723], ["Sm", 0.4029, 0.1897, 0.7509], ["O", 0.2514, 0.5255, 0.2716], ["Al", 0.7207, 0.493, 0.5984], ["O", 0.9417, 0.1475, 0.6657], ["O", 0.6218, 0.8299, 0.0605], ["Sm", 0.9569, 0.2071, 0.4456], ["Sm", 0.2756, 0.1033, 0.1955], ["O", 0.2653, 0.627, 0.9736], ["Al", 0.7593, 0.9549, 0.3694], ["Sm", 0.2172, 0.3704, 0.3837], ["O", 0.7011, 0.1898, 0.0621], ["O", 0.3901, 0.882, 0.0644], ["Al", 0.6448, 0.3573, 0.8319], ["Al", 0.2739, 0.7762, 0.0338], ["Al", 0.1809, 0.0047, 0.8937], ["O", 0.0194, 0.409, 0.3947], ["O", 0.1235, 0.0765, 0.0231], ["O", 0.2132, 0.7431, 0.1756], ["Al", 0.5566, 0.1756, 0.0019], ["O", 0.3671, 0.4707, 0.74], ["O", 0.5753, 0.033, 0.9388], ["O", 0.5137, 0.2843, 0.8903], ["Al", 0.8848, 0.195, 0.8069], ["O", 0.1037, 0.4692, 0.7658], ["O", 0.979, 0.6389, 0.2655], ["O", 0.5071, 0.0349, 0.6498], ["Sm", 0.7587, 0.9894, 0.0292], ["O", 0.7083, 0.4387, 0.9482], ["Al", 0.9406, 0.9658, 0.75], ["O", 0.2807, 0.0834, 0.6065], ["O", 0.6421, 0.8506, 0.3988], ["Al", 0.2998, 0.6755, 0.2899], ["O", 0.295, 0.7281, 0.6829], ["O", 0.7894, 0.0883, 0.4483], ["O", 0.7264, 0.6295, 0.2555], ["Sm", 0.8658, 0.4626, 0.2917], ["Al", 0.8521, 0.7039, 0.3287], ["Al", 0.7495, 0.1755, 0.2128], ["Al", 0.5103, 0.8896, 0.9584], ["O", 0.9533, 0.8123, 0.8102], ["O", 0.0209, 0.6357, 0.9588], ["O", 0.4549, 0.708, 0.2843], ["Sm", 0.5204, 0.889, 0.2357], ["O", 0.0693, 0.0393, 0.4899], ["Al", 0.4693, 0.4405, 0.5932], ["Sm", 0.0872, 0.8724, 0.3917], ["O", 0.1894, 0.8478, 0.918], ["O", 0.3889, 0.0069, 0.3235], ["O", 0.381, 0.2674, 0.3242], ["O", 0.4461, 0.1907, 0.1121], ["O", 0.8656, 0.0479, 0.8661], ["O", 0.8438, 0.5173, 0.7039], ["O", 0.4867, 0.827, 0.8176], ["O", 0.0357, 0.6832, 0.617], ["Sm", 0.7042, 0.0841, 0.633], ["Al", 0.2359, 0.3878, 0.6654], ["O", 0.2298, 0.2731, 0.7886], ["O", 0.2046, 0.5023, 0.5489], ["O", 0.789, 0.6689, 0.9476], ["O", 0.3278, 0.0435, 0.854], ["Sm", 0.011, 0.2592, 0.1138], ["O", 0.9029, 0.09, 0.1336], ["Al", 0.277, 0.6437, 0.5489], ["Sm", 0.5915, 0.6562, 0.421], ["O", 0.7375, 0.2414, 0.7744], ["Sm", 0.0005, 0.4927, 0.5736], ["O", 0.8293, 0.6149, 0.4668], ["O", 0.2419, 0.7388, 0.4276], ["O", 0.8685, 0.2646, 0.2705], ["Sm", 0.3757, 0.4594, 0.9702], ["Sm", 0.3554, 0.9189, 0.7037], ["O", 0.9747, 0.2919, 0.8949], ["O", 0.5907, 0.2121, 0.5309], ["Al", 0.1213, 0.1169, 0.623], ["O", 0.6353, 0.2781, 0.2864], ["Sm", 0.1098, 0.5677, 0.1268], ["O", 0.4946, 0.4426, 0.1311], ["O", 0.8014, 0.3668, 0.5043], ["O", 0.9295, 0.8694, 0.0597], ["O", 0.8852, 0.856, 0.3582], ["O", 0.429, 0.5916, 0.5392], ["Al", 0.0207, 0.9858, 0.115], ["Al", 0.9185, 0.7556, 0.9554], ["Sm", 0.1337, 0.6839, 0.8], ["Al", 0.1226, 0.3502, 0.8722], ["O", 0.1378, 0.2289, 0.2612], ["Al", 0.4896, 0.3097, 0.2149], ["Sm", 0.8847, 0.4926, 0.9073], ["O", 0.367, 0.3174, 0.5746], ["O", 0.1007, 0.0086, 0.7528], ["O", 0.5987, 0.4344, 0.6987], ["Sm", 0.8413, 0.7291, 0.6482], ["Al", 0.6636, 0.3124, 0.4405], ["O", 0.5947, 0.454, 0.4747], ["Sm", 0.4907, 0.6457, 0.7469], ["O", 0.1204, 0.9679, 0.2332], ["O", 0.9416, 0.4443, 0.1082]]}, "structure_after_r2scan": {"lattice_angstrom": [[11.482, -0.198, -0.035], [-0.198, 11.231, 0.099], [-0.035, 0.099, 11.08]], "sites_fractional": [["O", 0.8188, 0.9278, 0.6539], ["O", 0.6574, 0.6475, 0.617], ["O", 0.1265, 0.275, 0.5776], ["O", 0.1658, 0.3898, 0.0179], ["O", 0.6983, 0.0157, 0.2418], ["O", 0.5026, 0.5971, 0.9321], ["Sm", 0.6503, 0.6151, 0.0525], ["Sm", 0.424, 0.1282, 0.4715], ["Sm", 0.4058, 0.2029, 0.7496], ["O", 0.2512, 0.53, 0.266], ["Al", 0.7222, 0.4963, 0.5924], ["O", 0.9231, 0.1494, 0.6656], ["O", 0.6287, 0.8278, 0.0561], ["Sm", 0.9488, 0.1983, 0.4542], ["Sm", 0.269, 0.0982, 0.196], ["O", 0.2642, 0.6298, 0.9602], ["Al", 0.7511, 0.9506, 0.3824], ["Sm", 0.2189, 0.3672, 0.3825], ["O", 0.7035, 0.188, 0.0725], ["O", 0.4019, 0.8742, 0.0502], ["Al", 0.6468, 0.3614, 0.8323], ["Al", 0.2831, 0.7759, 0.0189], ["Al", 0.1816, 0.0101, 0.8931], ["O", 0.0165, 0.4028, 0.3902], ["O", 0.1281, 0.0609, 0.0292], ["O", 0.2228, 0.7469, 0.1618], ["Al", 0.5655, 0.1707, 0.004], ["O", 0.375, 0.4615, 0.7359], ["O", 0.5843, 0.0331, 0.9366], ["O", 0.5247, 0.2816, 0.8956], ["Al", 0.8829, 0.1998, 0.8081], ["O", 0.1023, 0.4718, 0.7638], ["O", 0.9812, 0.648, 0.2804], ["O", 0.4998, 0.0368, 0.6561], ["Sm", 0.7692, 0.9871, 0.0356], ["O", 0.7065, 0.451, 0.9433], ["Al", 0.9401, 0.9833, 0.7434], ["O", 0.2819, 0.0829, 0.6043], ["O", 0.6297, 0.8535, 0.4076], ["Al", 0.3006, 0.6799, 0.2809], ["O", 0.3034, 0.7228, 0.6733], ["O", 0.7719, 0.0866, 0.4569], ["O", 0.7315, 0.6355, 0.2521], ["Sm", 0.8569, 0.4576, 0.2939], ["Al", 0.8519, 0.7016, 0.3342], ["Al", 0.7306, 0.1737, 0.2281], ["Al", 0.5239, 0.8874, 0.9541], ["O", 0.9685, 0.8294, 0.8014], ["O", 0.0184, 0.6437, 0.9518], ["O", 0.4519, 0.7087, 0.2769], ["Sm", 0.5167, 0.8952, 0.2328], ["O", 0.062, 0.0321, 0.5059], ["Al", 0.4721, 0.438, 0.5904], ["Sm", 0.0794, 0.8537, 0.4128], ["O", 0.2078, 0.8534, 0.8984], ["O", 0.3844, 0.0005, 0.3238], ["O", 0.3729, 0.2595, 0.3143], ["O", 0.4587, 0.1752, 0.1155], ["O", 0.8648, 0.0524, 0.8655], ["O", 0.8434, 0.5153, 0.6979], ["O", 0.4976, 0.8292, 0.8133], ["O", 0.032, 0.6982, 0.5983], ["Sm", 0.6959, 0.083, 0.6529], ["Al", 0.2376, 0.3892, 0.6636], ["O", 0.2311, 0.2842, 0.7946], ["O", 0.2049, 0.5056, 0.5515], ["O", 0.7946, 0.6833, 0.9165], ["O", 0.324, 0.0585, 0.8588], ["Sm", 0.0032, 0.2556, 0.1183], ["O", 0.9165, 0.0757, 0.142], ["Al", 0.2889, 0.6396, 0.5404], ["Sm", 0.5904, 0.6538, 0.4112], ["O", 0.7428, 0.2522, 0.7866], ["Sm", 0.9995, 0.5005, 0.5662], ["O", 0.8235, 0.6053, 0.4673], ["O", 0.2467, 0.732, 0.4206], ["O", 0.8557, 0.2557, 0.2717], ["Sm", 0.3722, 0.4573, 0.9744], ["Sm", 0.353, 0.9189, 0.7161], ["O", 0.9774, 0.2918, 0.8932], ["O", 0.584, 0.2204, 0.5519], ["Al", 0.1342, 0.1171, 0.6205], ["O", 0.6221, 0.2651, 0.3003], ["Sm", 0.105, 0.573, 0.1267], ["O", 0.494, 0.4316, 0.1343], ["O", 0.7951, 0.3654, 0.5022], ["O", 0.9363, 0.8621, 0.0577], ["O", 0.8704, 0.8511, 0.377], ["O", 0.4314, 0.5847, 0.5321], ["Al", 0.0257, 0.9739, 0.1234], ["Al", 0.9251, 0.7639, 0.9408], ["Sm", 0.1365, 0.6865, 0.7893], ["Al", 0.1211, 0.3537, 0.8715], ["O", 0.1332, 0.2221, 0.2646], ["Al", 0.4877, 0.2981, 0.2145], ["Sm", 0.8875, 0.4913, 0.9017], ["O", 0.362, 0.323, 0.5635], ["O", 0.0965, 0.033, 0.7589], ["O", 0.5997, 0.4343, 0.6972], ["Sm", 0.8388, 0.7346, 0.6527], ["Al", 0.6578, 0.3102, 0.4512], ["O", 0.5947, 0.4506, 0.4735], ["Sm", 0.4957, 0.6454, 0.7421], ["O", 0.1164, 0.9544, 0.2468], ["O", 0.9353, 0.4476, 0.1087]]}, "run_times": ["r²SCAN and HSE06 on the channel's crystal in our DFT code (4 atoms): 11 s on 16 vCPUs (Intel Xeon).", "melt, quench and vibrations of the glass with PET-MAD, 6 runs (105 atoms): 2,243 to 2,611 s each on 4 vCPUs (AMD EPYC).", "r²SCAN relaxation of the glass in our DFT code, 6 runs (105 atoms): 200 to 678 s each on 16 vCPUs (AMD EPYC, Intel Xeon).", "levels of the glass in our DFT code, once with HSE06 and twice with dielectric-dependent PBE0, 6 runs (105 atoms): 163 to 250 s each on 16 vCPUs (AMD EPYC).", "melt and quench of the insulator on the channel with PET-MAD, 10 runs (292 atoms): 1,273 to 4,472 s each on 16 vCPUs (AMD EPYC).", "r²SCAN relaxation of the stack in our DFT code, 10 runs (382 atoms): 460 to 1,142 s each on 16 vCPUs (AMD EPYC, Intel Xeon)."]}